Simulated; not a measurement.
{"formula": "LaAm3N4", "space_group": "Cmmm", "property": "electric field gradients and quadrupole couplings", "method": {"name": "r²SCAN", "program": "dft", "known_error": "In our tests on 74 crystals, none a known magnet or with a U, 83 quadrupole couplings lay typically 10% from the measured ones, but small ones can be far off, and in four salts with nearly degenerate d orbitals Fe's Mössbauer splittings were mostly 1.6 to 3 times too large."}, "notes": ["The gradients are for atoms at rest. Vzz is the tensor's principal value of largest size. A coupling is the size of eQVzz/h, for the isotope's tabulated quadrupole moment Q (Stone, IAEA, INDC(NDS)-0833, 2021). A site's number counts its element's sites in the structure's order.", "Spin–orbit coupling is left out, which can move the gradients at and beside Am. In our tests it moved some heavy elements' by next to nothing, and Bi's in Bi₂Se₃ by over half.", "The gradients are those of the magnetic state, whose order, uneven filling of the orbitals or slight distortion can give a site a gradient or an asymmetry that the structure's symmetry forbids. Where it makes a site's atoms differ, the largest is given. An NQR line leaves out the hyperfine field of that order, which would split it.", "The remaining notes are on the crystal's structure and ground state.", "Nearly all the compounds of Am from which the hull is built are copies of like elements' compounds, so a missing competing phase is likelier than usual.", "A partly filled 5f shell has several states in r²SCAN, and a calculation can end in one that is up to 0.1 eV per atom above the lowest, with another gap and another ranking of the magnetic orders. In our tests, r²SCAN's volumes for metals with moments on americium ran from 4 to 15% too large. In our tests against measurement, r²SCAN bound trivalent americium too weakly, by about 0.8 eV for each Am atom, and tetravalent by 0.4. So it can make americium divalent where it really isn't.", "The ground state's moments on americium are the spins alone, without the orbital moments that spin–orbit coupling brings. In trivalent americium, the usual kind, the orbital moment cancels the spin, so americium may really have no moment.", "DFT can miss strong correlation in the 5f bands of americium, so the real states at the Fermi level may be quite different.", "r²SCAN can give a metal moments that are too large, or that the real one lacks, and can choose the wrong order."], "caution": "Some of these results are doubtful; see the notes after them.", "structure": {"cell": {"a": 7.168, "b": 10.149, "c": 3.58}, "sites": [["La", "2a", 0, 0, 0], ["Am", "2b", 0.5, 0, 0], ["Am", "4f", 0.25, 0.25, 0.5], ["N", "4h", 0.2655, 0, 0.5], ["N", "4i", 0, 0.2584, 0]], "relaxed_in": "r²SCAN", "starting_structure": "a guess, made by putting other elements into another crystal's structure, with its cell estimated from like compounds, by learned potentials and a fit to DFT's volumes"}, "values": {"sites": {"La": {"Vzz_1e21_V_per_m2": 4.33, "asymmetry": 0.85, "isotope": "139La", "quadrupole_coupling_size_MHz": 21.6, "highest_NQR_line_MHz": 4.26}, "Am1": {"Vzz_1e21_V_per_m2": null}, "Am2": {"Vzz_1e21_V_per_m2": null}, "N1": {"Vzz_1e21_V_per_m2": 0.31, "asymmetry": 0.78, "Vzz_axis": "along b (towards a neighbouring Am)", "isotope": "14N", "quadrupole_coupling_size_MHz": 0.155, "highest_NQR_line_MHz": 0.147}, "N2": {"Vzz_1e21_V_per_m2": -0.18, "asymmetry": 0.33, "Vzz_axis": "along b (along its bonds to Am and La)", "isotope": "14N", "quadrupole_coupling_size_MHz": 0.087, "highest_NQR_line_MHz": 0.073}}}, "ground_state": {"method": "r²SCAN", "program": "dft", "energy_above_hull_meV_per_atom": 25, "magnetic_order": "ferromagnetic"}, "notes_on_the_results": {"notes": ["In 10²¹ V/m², Vzz comes out as +12.7 (asymmetry 0.54) at Am1 and +15.3 (asymmetry 0.86) at Am2. That isn't given as a value, since the f shell may be partly filled, and this calculation can't be relied on for which of its orbitals are filled.", "By Löwdin's projections, N1's p orbital along the axis of Vzz holds 1.34 electrons, and the two across it 1.34 each on average; N2's p orbital along the axis of Vzz holds 1.33 electrons, and the two across it 1.34 each on average. These counts move charge from anions to cations, so they compare only between sites with like neighbours, and to about 0.03 electron. In our tests an imbalance of under 0.2 electron followed the gradient poorly.", "At La, a coarser mesh of k-points may change the gradient by up to a quarter, or by 0.04 × 10²¹ V/m² where it is small.", "Where the asymmetry is near 1, Vzz's sign and axis say little.", "The remaining notes are on the crystal's structure and ground state.", "Spin–orbit coupling takes the ground state's density of states at the Fermi level from 0.58 to 0.97 per eV per atom. So large a change may come from a sharp peak, and is then unreliable."]}, "run_times": {"this_property": ["r²SCAN single point with electric field gradients, 2 runs (8 atoms, spin-polarised): 80 s (1,500 k-points) and 3.0 min (3,072 k-points) on 16 vCPUs (Intel Xeon).", "r²SCAN single point (8 atoms, 704 k-points, spin-polarised): 31 s on 16 vCPUs (AMD EPYC).", "Together these used 77 vCPU-minutes."]}}